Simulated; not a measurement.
{"formula": "Rb4GeBr6", "space_group": "R-3c", "property": "spin–orbit splittings at the band edges", "method": {"name": "r²SCAN with spin–orbit coupling", "program": "dft", "known_error": "In our tests on 11 semiconductors with no atom heavier than tellurium, r²SCAN's split-off energies were typically 5% under the measured ones (in Carrier and Wei, arXiv:cond-mat/0403409), while its gaps are usually too narrow, and its spin splittings have had only one test against measurement (Sakano et al., arXiv:1205.3005)."}, "notes": ["The bands, and so the gap, were made self-consistent with spin–orbit coupling, with no atom moved.", "The crystal has an inversion, which with time reversal keeps every level twofold, so no band's spins are split.", "Coordinates of k are in the reciprocal axes of the conventional cell.", "The remaining notes are on the crystal's structure and ground state.", "The gap of a halide in r²SCAN+rVV10 is typically 25 to 35% too narrow, by our tests."], "structure": {"cell": {"a": 12.949, "c": 16.217}, "sites": [["Rb", "6a", 0, 0, 0.25], ["Rb", "18e", 0.3787, 0, 0.25], ["Ge", "6b", 0, 0, 0], ["Br", "36f", 0.0311, 0.1923, 0.399]], "relaxed_in": "r²SCAN+rVV10", "starting_structure": "a guess, made by putting other elements into another crystal's structure, and relaxing or resizing it with learned potentials"}, "values": {"r²SCAN_gap_without_the_coupling_eV": 3.86, "r²SCAN_gap_with_the_coupling_eV": 3.82, "valence_top_at": "zone-boundary point k = (0, 0, 1.5)", "conduction_bottom_at": "Γ", "valence_spin_splitting_meV": 0, "valence_spin_splitting_coefficient_α_eV_Å": 0, "conduction_spin_splitting_meV": 0, "conduction_spin_splitting_coefficient_α_eV_Å": 0}, "ground_state": {"method": "r²SCAN+rVV10", "program": "dft", "energy_above_hull_meV_per_atom": 0, "magnetic_order": "none"}, "notes_on_the_results": {"notes": ["Without the coupling, neither edge is a threefold level that lies clear of the other bands, so no split-off energy is given."]}, "run_times": {"this_property": ["r²SCAN single point, 2 runs (22 atoms): 12 s (3×3×3 k-mesh) and 21 s (54 k-points) on 4 vCPUs (Intel Xeon).", "r²SCAN single point with band energies, 2 runs (22 atoms, 3×3×3 k-mesh): 9 s (bands at 14 k-points) and 13 s (bands at 24 k-points) on 16 vCPUs (AMD EPYC).", "r²SCAN+SOC single point with band energies (22 atoms, 3×3×3 k-mesh, with a search for the band edges over many further k-points): 19 s on 16 vCPUs (AMD EPYC).", "Together these used 13 vCPU-minutes."]}}